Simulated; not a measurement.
{"formula": "NbCoNiGa", "space_group": "F-43m", "property": "altermagnetism and spin splitting", "method": {"name": "r²SCAN", "program": "dft", "known_error": "Its classing of a given order agreed with a second analysis for all 137 antiferromagnets in our tests, so it is as sure as the calculated order and structure."}, "notes": ["In the calculated order, spins are opposed in half of the Co–Co pairs at 4.21 Å and in all at 5.95 Å. The real crystal's pattern can be another.", "The remaining notes are on the crystal's structure and ground state.", "r²SCAN puts the magnetic metals Cr, Fe and Co too low in energy beside many of their compounds, so one that has been made can seem unstable, most of all where that element is among its competing phases.", "r²SCAN can give a metal moments that are too large, or that the real one lacks, and can choose the wrong order."], "caution": "The crystal's structure or ground state is in some doubt; see the notes after the results.", "values": {"is_altermagnet": false, "largest_spin_moment_within_a_sphere_μB": 1.45}, "structure": {"cell": {"a": 5.949}, "sites": [["Nb", "4a", 0, 0, 0], ["Co", "4c", 0.25, 0.25, 0.25], ["Ni", "4d", 0.75, 0.75, 0.75], ["Ga", "4b", 0.5, 0.5, 0.5]], "relaxed_in": "r²SCAN", "starting_structure": "a calculated one from the Alexandria database"}, "ground_state": {"method": "r²SCAN", "program": "dft", "energy_above_hull_meV_per_atom": 63, "magnetic_order": "antiferromagnetic"}, "notes_on_the_results": {"notes": ["It isn't an altermagnet, since a translation takes one spin's atoms to the other's, which makes the two spins' bands the same at every k-point. None of the orders that were searched is one.", "The remaining notes are on the crystal's structure and ground state.", "The crystal's relaxation began in space group I-4m2 with 4 atoms in the primitive cell, and ended within 0.03 Å of the higher symmetry of space group F-43m.", "In its magnetic order, a distortion strains the crystal by up to 0.5% and shifts atoms by up to 0.03 Å, which is averaged out in the structure that is given."]}}